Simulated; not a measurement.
{"material": "amorphous SiO₂/largely crystalline HfO₂ with an oxide layer of 75% Ce and 25% Al", "family": "dipole layers between amorphous silica and largely crystalline hafnia", "design": {"dopant": "Al", "codopant": "Ce", "share": 75}, "added_cations_1e14_per_cm2": {"Al": 1.81, "Ce": 5.44}, "method": "Learned potentials made this structure. NEP89 quenched the two films, and PET-MAD relaxed them, and then, with every mass set to 25 u, melted the middle of the stack at 5000 K, held it at 3200 K for 4.5 ps, cooled it to 1400 K in 9 ps and then to 100 K, and relaxed it. r²SCAN at 500 eV (PAW, Γ point, dipole correction) then relaxed it for up to 12 steps, towards 0.12 eV/Å. Atoms tagged 0 stayed where the potentials put them, and those tagged 2 moved as one body. The undoped stacks' and crystalline oxides' values were calculated beforehand in the DFT code, with the same PAW files. A threshold shift is the vacuum step of a blank, which is the same stack with a layer of HfO₂, less this stack's.", "check_against_measurements": "This method missed its check: for six elements, differences between mean shifts were 0.32 V off, where 0.25 was allowed and predicting no change gives 0.44. That supports a large change's direction, and not its size. The other quantities are unchecked. Measured with Al alone, in other stacks: +40 mV for each 10¹⁴/cm² (Suarez-Segovia et al., IEEE Electron Device Letters), and +0.12 V for 0.56 nm of its oxide (Zheng et al., IEEE Transactions on Electron Devices, 2022). No measured shift was compared for Ce.", "limits": "There is no silicon channel, gate metal or fixed charge, and the layer was put at the interface by hand. The potentials have no explicit long-range electrostatics. PET-MAD's energies favour large dipoles more than r²SCAN's do, so it probably exaggerates differences between layers. The slab's free faces can set its gap. The melt's height is fixed by an assumed volume for each oxide, which the added thickness mostly repeats.", "note": "This is one small glass. Its step scatters from glass to glass by 0.6 to 1.2 V, depending on the layer, so only the mean of many is a prediction. A state's shares are as the DFT code divides it among the atoms, and another division would give other shares.", "zero_of_the_shifts": "The blank only adds HfO₂ to HfO₂, which should shift nothing, yet its vacuum step lies 0.26 ± 0.05 V from that of the stack with no layer, for an unknown cause. So the zero of these shifts is unsure by about that much, and those from the blank were mostly more negative than the measured ones.", "threshold_shift_of_all_cells_V": {"mean": -0.369, "standard_error": 0.062, "cells": 121, "mean_from_the_stack_with_no_layer": -0.102}, "r2SCAN": {"vacuum_step_hafnia_less_silica_eV": -1.025, "slab_gap_eV": 0.721, "highest_filled_state_shares": {"Si": 0.0, "O": 0.93, "Hf": 0.06, "Ce": 0.0, "Al": 0.0}, "lowest_empty_state_shares": {"Si": 0.0, "O": 0.04, "Hf": 0.0, "Ce": 0.96, "Al": 0.0}, "threshold_shift_V": -0.448, "largest_force_left_eV_per_angstrom": 0.108, "dopants": {"Al": {"effective_coordination_number": 4.36, "oxygen_bond_angstrom": 1.807, "share_of_its_oxygens_on_Si": 0.11, "share_of_its_oxygens_on_Hf": 0.78}, "Ce": {"effective_coordination_number": 4.78, "oxygen_bond_angstrom": 2.23, "share_of_its_oxygens_on_Si": 0.41, "share_of_its_oxygens_on_Hf": 0.59}}, "Si_O_Si_bridges": 42, "oxygens_on_one_Si": 13, "O_O_bonds": 0}, "structure_from_the_learned_potentials": {"cell_angstrom": [10.5, 10.5, 29.0], "elements": "Si Si O O O O O Si O O Si O O O Si O O O Si O O Si Si O O O O Si O O O O Si O Si O Si O Si O O O O O Si O Si Si Si O O Si Si O O O O O O Si O O O O O Si O Si Si O Si O O O O Hf O Hf Hf Hf O O O O O O Hf Hf Hf O O O Hf Hf Hf O O O O O Hf O O O O Hf Hf O O Hf O Hf O O O Hf Hf O O O Hf Hf O O Hf O Hf Hf O Hf O Hf O O O O O O O O O O O O Ce O O O O Ce Ce O O O Al O Ce Ce O O Ce O O O O O Al", "tags": "00011101010000001100100100011011000111101101111110000000010110110001011022212212211211211212211211212222111122221212121212111122212211111111222211111111111111111111111", "positions_angstrom": [[7.484, 8.54, 6.07], [7.099, 0.85, 6.059], [1.597, 6.34, 5.728], [5.869, 1.198, 12.088], [4.319, 4.981, 10.987], [6.496, 0.408, 9.518], [4.735, 9.194, 8.737], [1.449, 8.749, 11.359], [6.748, 2.186, 5.192], [0.595, 10.15, 11.403], [2.865, 2.581, 6.195], [6.34, 3.605, 7.303], [8.898, 7.745, 6.117], [1.711, 3.65, 5.758], [1.023, 4.974, 6.37], [5.766, 0.5, 6.958], [1.431, 4.335, 15.06], [6.816, 5.022, 12.145], [5.43, 6.338, 5.834], [4.28, 2.982, 5.555], [6.307, 3.015, 10.478], [6.027, 9.98, 8.209], [9.657, 0.68, 7.889], [10.083, 1.819, 11.348], [5.428, 6.012, 7.449], [2.886, 7.628, 7.685], [1.308, 4.886, 7.972], [2.699, 4.78, 10.927], [0.233, 7.611, 11.483], [9.919, 5.189, 6.178], [4.209, 1.532, 9.956], [3.368, 6.042, 14.309], [6.574, 5.019, 8.086], [10.076, 2.051, 8.683], [5.82, 3.424, 5.762], [1.719, 1.083, 9.751], [5.712, 1.469, 10.499], [9.765, 5.06, 12.456], [2.066, 5.199, 13.874], [6.456, 7.503, 5.404], [2.41, 3.455, 10.116], [9.88, 4.973, 9.796], [7.07, 8.876, 7.618], [8.029, 2.698, 12.952], [5.872, 4.574, 10.942], [6.562, 5.244, 9.651], [10.188, 6.65, 12.688], [7.719, 0.797, 15.711], [6.589, 1.999, 13.351], [3.097, 2.569, 7.795], [2.08, 8.963, 5.599], [1.762, 10.338, 6.429], [2.645, 7.499, 6.08], [8.332, 1.097, 7.079], [2.472, 10.2, 7.873], [7.482, 9.965, 5.258], [10.321, 6.966, 8.128], [2.401, 8.694, 10.036], [4.007, 6.961, 5.391], [0.585, 5.793, 9.085], [2.358, 8.731, 12.71], [2.395, 1.121, 5.674], [9.78, 10.232, 9.228], [1.821, 5.955, 10.197], [0.201, 0.15, 6.758], [9.241, 6.435, 7.007], [7.943, 5.784, 7.698], [0.161, 0.86, 10.128], [3.154, 8.936, 8.607], [2.694, 9.477, 16.068], [2.836, 2.132, 9.333], [5.884, 4.93, 5.106], [5.549, 4.204, 21.877], [5.551, 7.704, 21.871], [8.076, 0.71, 22.072], [10.481, 7.731, 19.835], [8.073, 7.708, 22.068], [4.292, 0.704, 23.455], [4.961, 0.804, 19.847], [9.542, 4.206, 23.467], [2.822, 7.701, 22.062], [1.033, 6.506, 13.642], [3.952, 7.86, 18.233], [0.302, 0.717, 21.873], [5.8, 3.225, 14.091], [4.598, 8.272, 14.988], [4.294, 4.202, 23.46], [7.823, 2.379, 18.625], [0.557, 8.759, 16.775], [5.582, 2.456, 23.834], [1.505, 6.956, 16.227], [0.298, 4.204, 21.884], [9.542, 7.707, 23.456], [7.898, 9.543, 18.583], [0.079, 4.136, 19.676], [3.143, 2.45, 23.889], [9.39, 5.554, 15.99], [1.612, 1.287, 14.814], [0.334, 9.458, 23.818], [3.596, 0.105, 18.236], [1.711, 9.454, 22.35], [0.3, 7.703, 21.873], [2.826, 0.707, 22.064], [3.144, 9.452, 23.876], [9.42, 6.061, 19.621], [0.064, 0.783, 19.731], [5.17, 4.223, 19.736], [6.373, 0.564, 18.492], [8.393, 5.962, 23.888], [9.546, 0.708, 23.458], [5.553, 0.714, 21.875], [1.706, 2.454, 22.363], [6.74, 0.767, 14.4], [5.582, 9.455, 23.822], [8.995, 0.737, 18.299], [6.958, 5.956, 22.36], [2.588, 7.934, 14.542], [8.074, 4.207, 22.08], [6.474, 4.016, 18.16], [3.144, 5.957, 23.886], [5.423, 7.652, 19.799], [6.961, 9.458, 22.359], [1.301, 2.464, 20.049], [6.602, 7.886, 18.05], [2.452, 0.882, 16.606], [6.606, 2.495, 20.263], [4.291, 7.701, 23.45], [1.706, 5.951, 22.362], [8.395, 9.457, 23.886], [2.708, 6.093, 18.522], [0.333, 5.959, 23.834], [6.958, 2.458, 22.365], [9.438, 9.44, 20.021], [9.336, 2.449, 20.079], [6.808, 9.221, 20.269], [4.214, 9.36, 20.284], [6.648, 5.952, 20.113], [4.002, 4.722, 17.784], [0.912, 0.12, 17.748], [1.109, 4.829, 17.915], [8.394, 2.456, 23.894], [5.582, 5.955, 23.827], [0.334, 2.454, 23.837], [2.823, 4.203, 22.078], [5.233, 3.664, 16.203], [9.431, 8.135, 17.791], [1.536, 7.976, 18.518], [9.079, 3.976, 18.193], [0.525, 9.054, 14.797], [8.93, 3.591, 11.018], [8.007, 5.832, 17.865], [7.355, 2.172, 16.51], [2.213, 4.485, 12.441], [8.869, 7.105, 13.488], [0.622, 5.327, 16.27], [1.514, 9.662, 20.268], [5.122, 9.22, 16.628], [0.177, 0.452, 13.696], [9.249, 0.759, 15.175], [7.375, 9.885, 16.463], [7.903, 5.228, 14.124], [4.075, 5.978, 20.023], [4.096, 2.561, 19.735], [1.433, 5.921, 20.212], [4.132, 1.902, 16.312], [6.697, 5.435, 15.826], [2.854, 9.213, 19.134]]}, "structure_after_r2SCAN": {"cell_angstrom": [10.5, 10.5, 29.0], "elements": "Si Si O O O O O Si O O Si O O O Si O O O Si O O Si Si O O O O Si O O O O Si O Si O Si O Si O O O O O Si O Si Si Si O O Si Si O O O O O O Si O O O O O Si O Si Si O Si O O O O Hf O Hf Hf Hf O O O O O O Hf Hf Hf O O O Hf Hf Hf O O O O O Hf O O O O Hf Hf O O Hf O Hf O O O Hf Hf O O O Hf Hf O O Hf O Hf Hf O Hf O Hf O O O O O O O O O O O O Ce O O O O Ce Ce O O O Al O Ce Ce O O Ce O O O O O Al", "tags": "00011101010000001100100100011011000111101101111110000000010110110001011022212212211211211212211211212222111122221212121212111122212211111111222211111111111111111111111", "positions_angstrom": [[7.484, 8.54, 6.07], [7.099, 0.85, 6.059], [1.597, 6.34, 5.728], [5.784, 1.163, 12.016], [4.289, 5.012, 11.005], [6.516, 0.413, 9.496], [4.735, 9.194, 8.737], [1.398, 8.692, 11.309], [6.748, 2.186, 5.192], [0.568, 10.108, 11.373], [2.865, 2.581, 6.195], [6.34, 3.605, 7.303], [8.898, 7.745, 6.117], [1.711, 3.65, 5.758], [1.023, 4.974, 6.37], [5.766, 0.5, 6.958], [1.177, 4.281, 14.959], [6.8, 4.978, 12.104], [5.43, 6.338, 5.834], [4.28, 2.982, 5.555], [6.223, 3.008, 10.431], [6.027, 9.98, 8.209], [9.657, 0.68, 7.889], [10.024, 1.768, 11.336], [5.428, 6.012, 7.449], [2.886, 7.628, 7.685], [1.308, 4.886, 7.972], [2.677, 4.762, 10.923], [0.142, 7.586, 11.396], [9.919, 5.189, 6.178], [4.179, 1.448, 9.884], [3.215, 5.937, 14.357], [6.574, 5.019, 8.086], [10.076, 2.051, 8.683], [5.82, 3.424, 5.762], [1.692, 1.08, 9.759], [5.669, 1.448, 10.439], [9.686, 5.018, 12.366], [1.923, 5.134, 13.832], [6.456, 7.503, 5.404], [2.448, 3.438, 10.101], [9.859, 4.947, 9.758], [7.07, 8.876, 7.618], [7.956, 2.625, 12.868], [5.828, 4.569, 10.919], [6.548, 5.239, 9.647], [10.09, 6.615, 12.591], [7.564, 0.791, 15.631], [6.492, 1.973, 13.264], [3.097, 2.569, 7.795], [2.08, 8.963, 5.599], [1.762, 10.338, 6.429], [2.645, 7.499, 6.08], [8.332, 1.097, 7.079], [2.472, 10.2, 7.873], [7.482, 9.965, 5.258], [10.321, 6.966, 8.128], [2.365, 8.67, 10.004], [4.007, 6.961, 5.391], [0.57, 5.783, 9.079], [2.327, 8.599, 12.627], [2.395, 1.121, 5.674], [9.749, 10.226, 9.217], [1.789, 5.935, 10.21], [0.201, 0.15, 6.758], [9.241, 6.435, 7.007], [7.943, 5.784, 7.698], [0.142, 0.827, 10.124], [3.154, 8.936, 8.607], [2.484, 9.455, 15.922], [2.818, 2.107, 9.313], [5.884, 4.93, 5.106], [5.281, 4.209, 21.718], [5.284, 7.709, 21.711], [7.809, 0.716, 21.912], [10.262, 7.739, 19.68], [7.806, 7.714, 21.909], [4.025, 0.709, 23.295], [4.723, 0.807, 19.692], [9.274, 4.211, 23.307], [2.555, 7.706, 21.902], [0.94, 6.458, 13.529], [3.723, 7.872, 18.065], [0.034, 0.722, 21.714], [5.678, 3.195, 13.959], [4.456, 8.249, 14.913], [4.026, 4.207, 23.3], [7.58, 2.386, 18.484], [0.323, 8.765, 16.611], [5.315, 2.461, 23.675], [1.273, 6.932, 16.102], [0.03, 4.209, 21.724], [9.275, 7.712, 23.296], [7.688, 9.535, 18.46], [-0.181, 4.133, 19.542], [2.875, 2.455, 23.73], [9.183, 5.529, 15.863], [1.433, 1.237, 14.638], [0.066, 9.464, 23.658], [3.37, 0.103, 18.064], [1.443, 9.46, 22.191], [0.032, 7.708, 21.713], [2.559, 0.712, 21.904], [2.876, 9.457, 23.716], [9.167, 6.082, 19.478], [-0.175, 0.787, 19.578], [4.899, 4.205, 19.592], [6.109, 0.531, 18.304], [8.125, 5.967, 23.728], [9.278, 0.713, 23.298], [5.285, 0.719, 21.716], [1.439, 2.459, 22.204], [6.636, 0.727, 14.289], [5.314, 9.46, 23.662], [8.751, 0.738, 18.161], [6.691, 5.962, 22.2], [2.456, 7.882, 14.473], [7.806, 4.212, 21.921], [6.208, 4.001, 18.012], [2.876, 5.962, 23.726], [5.163, 7.664, 19.653], [6.693, 9.464, 22.199], [1.043, 2.473, 19.878], [6.362, 7.902, 17.901], [2.236, 0.872, 16.449], [6.326, 2.471, 20.095], [4.023, 7.706, 23.29], [1.438, 5.956, 22.203], [8.127, 9.463, 23.727], [2.469, 6.104, 18.376], [0.065, 5.964, 23.674], [6.691, 2.463, 22.206], [9.204, 9.441, 19.883], [9.073, 2.449, 19.94], [6.551, 9.236, 20.108], [3.96, 9.362, 20.12], [6.404, 5.958, 19.914], [3.752, 4.739, 17.605], [0.678, 0.118, 17.566], [0.872, 4.828, 17.795], [8.127, 2.462, 23.734], [5.314, 5.961, 23.667], [0.067, 2.459, 23.677], [2.555, 4.208, 21.918], [4.996, 3.711, 16.054], [9.211, 8.139, 17.647], [1.313, 7.992, 18.349], [8.822, 3.988, 18.066], [0.336, 9.031, 14.617], [8.87, 3.554, 10.946], [7.721, 5.842, 17.788], [7.161, 2.178, 16.376], [2.163, 4.412, 12.417], [8.765, 7.06, 13.383], [0.405, 5.312, 16.163], [1.27, 9.673, 20.092], [4.936, 9.246, 16.536], [-0.06, 0.453, 13.563], [9.114, 0.76, 15.155], [7.195, 9.865, 16.34], [7.836, 5.185, 14.1], [3.824, 5.979, 19.866], [3.829, 2.554, 19.547], [1.179, 5.952, 20.051], [3.886, 1.93, 16.144], [6.517, 5.42, 15.726], [2.612, 9.225, 18.97]]}, "run_times": ["melt and quench of 2 cells with the learned potential PET-MAD, 64 runs (167 atoms): 2,063 to 5,557 s each on 4 vCPUs (AMD EPYC, Intel Xeon).", "r²SCAN relaxation, 128 runs (167 atoms): 404 to 10,695 s each on 16 vCPUs (AMD EPYC, Intel Xeon).", "HSE06 single point, 3 runs (167 atoms): 471 to 1,102 s each on 16 vCPUs (AMD EPYC, Intel Xeon)."]}